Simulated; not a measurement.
{"formula": "Ga4Sb3As", "space_group": "I-42m", "property": "point defect", "of": {"defect": "Si on Ga's site"}, "method": {"name": "r²SCAN+rVV10 supercell at one k-point, searched from several starting structures in PBEsol, corrected for its size, and set against HSE06's band edges", "program": "VASP 6.6.1, with our DFT code for the band edges and the permittivity, and pydefect 0.10.1 for the correction", "known_error": "Twenty donors' levels were 0.15 eV from measured ones on average, but the seven deeper than 0.1 eV were 0.4 off and the worst 1.4; formation energies were 0.5 eV off for Schottky and Frenkel pairs, nearly all in halides, and a like calculation of neutral oxygen vacancies was 0.8 eV off."}, "notes": ["Charges from +1 to −3 were calculated, in a supercell of 48 atoms whose images lie 11.2 Å apart. There, at one mean-value k-point, away from Γ, VASP relaxed 16 defect structures with PBEsol, and then, with r²SCAN+rVV10, the best at each charge that the defect held. A relaxation stops, often at its first step in the second functional, once it is predicted to gain under 4 meV more in the first or 8 meV in the second, and that gain is counted. One that runs out of steps may have up to 50 meV left. The size correction (after Kumagai and Oba) uses a static permittivity of 14.6, from our DFT code's perturbation theory with r²SCAN. That functional gives this crystal a direct gap of only 0.52 eV, so the permittivity is a rough one, from a coarse k-mesh that avoids the points of high symmetry.", "Only the nearest neighbours are listed, so longer bonds may be left out.", "The remaining notes are on the crystal's structure and ground state.", "Without spin–orbit coupling, a narrow gap in r²SCAN+rVV10 of a compound of Sb, Te, Hg or Tl can be too wide as well as too narrow.", "With spin–orbit coupling a gap in r²SCAN+rVV10 is usually too narrow, so it needn't be nearer the real one than the gap without."], "caution": "Some of these results are doubtful; see the notes after them.", "structure": {"cell": {"a": 5.991, "c": 11.97}, "sites": [["Ga", "8i", 0.2371, 0.2371, 0.3794], ["Sb", "2a", 0, 0, 0], ["Sb", "4d", 0, 0.5, 0.25], ["As", "2b", 0, 0, 0.5]], "relaxed_in": "r²SCAN+rVV10", "starting_structure": "a calculated one from the Open Quantum Materials Database"}, "values": {"host_band_gap_eV": 0.87, "stable_charges": [1, 0], "transition_levels": [{"charges": "+1/0", "above_valence_band_eV": 0.87, "below_conduction_band_eV": 0.0, "kind": "shallow donor"}], "formation_energy_with_fermi_level_at_valence_band_top_eV": {"+1": 0.28, "0": 1.15, "-1": 2.74}, "formation_energy_with_fermi_level_in_mid_gap_eV": 0.72, "growth_for_these_energies": {"favours_the_defect": "most", "chemical_potentials_from_elements_at_0_K_eV": {"Si": 0.0, "Ga": -0.41}, "in_equilibrium_with": ["the phases into which the crystal would decompose, in its place", "elemental Sb", "elemental Si", "solid GaAs from the Materials Project"]}}, "ground_state": {"method": "r²SCAN+rVV10", "program": "our DFT code", "energy_above_hull_meV_per_atom": 15, "magnetic_order": "none"}, "notes_on_the_results": {"notes": ["Aligned by the mean electrostatic potential, HSE06's valence-band top lies 0.14 eV below r²SCAN+rVV10's, and its conduction-band bottom 0.23 eV above r²SCAN+rVV10's, whose gap is 0.50 eV with the supercell's settings. These values leave out spin–orbit coupling, which narrows the ground state's gap by 0.19 eV. Unless it is said below, a deep level stays put while those edges move, so its depth changes by that edge's shift.", "The level (+1/0) is shallow: no deeper state of its electron was found by a search that began in PBEsol, and a hydrogen-like model with a calculated band mass of 0.064 free-electron masses binds it by under 0.01 eV. No negative state was found to be stable in the gap (though the crossing (+1/−1) lies only 0.36 eV inside the conduction band).", "At a charge of +1, it has 1 As at 2.42 Å and 3 Sb at 2.60 Å, where Ga had 1 As at 2.47 Å and 3 Sb at 2.63 to 2.65 Å.", "At a charge of −1 it or the atoms near it can rearrange, but the best such structure that was found misses being stable by 0.72 eV where it comes nearest: it has 1 As at 2.44 Å, 2 Sb at 2.64 Å and 1 Ga at 2.94 Å, where Ga had 1 As at 2.47 Å and 3 Sb at 2.63 to 2.65 Å (of which 1 Sb is now 3.89 Å away), and lies 1.6 Å off the site.", "These energies put the crystal 15 meV per atom above its competing phases of other formulas, which is within the functional's error, so it is taken as level with them, which narrows the chemical potentials' range or fixes them.", "With the Fermi level at the valence-band top, the formation energy is 4.56 eV at a charge of −2 and 6.51 eV at −3. By these runs those charges are never stable, and in a larger cell the defect may not keep them."]}, "run_times": {"this_property": ["Our DFT code, r²SCAN single point, 2 runs (8 atoms): 8 s (75 k-points) and 8 s (200 k-points) on 4 vCPUs (Intel Xeon 6975P-C).", "Our DFT code, r²SCAN single point with band energies, 3 runs (8 atoms): from 7 s (147 k-points, bands at 3 k-points) to 19 s (147 k-points, bands at 70 k-points) on 4 vCPUs, summing to 34 s.", "Our DFT code, HSE06 single point with band energies (8 atoms, 75 k-points, bands at 1 k-point): 43 s on 16 vCPUs (AMD EPYC).", "Our DFT code, r²SCAN DFPT permittivity and Born charges with their ground state (8 atoms, 75 k-points): 12 min on 4 vCPUs (AMD EPYC).", "Our DFT code, r²SCAN DFPT Γ-point phonons with their ground state (8 atoms, 75 k-points): 5.8 min on 16 vCPUs (AMD EPYC).", "pydefect, finite-size charge corrections, 17 runs: 2 s each on 4 vCPUs (AMD EPYC), summing to 34 s.", "Its runs, timed or not, include those on the perfect crystal, and any on an element, but not those behind its hull of competing phases."]}}